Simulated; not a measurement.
{"series": "Ions by the loss of NH2 from Hf(NH2)2X, in the gas", "what_changes": "the ligand X", "about": "These values are gathered from the members' own records, and the series may have further members that aren't given here. A pair of members is compared in the methods that have both. The methods disagree on it if two put it in opposite orders, each by more than any stated margin, and it's otherwise too close to tell if one is within that margin. Signs are counted likewise. A percentage is null where the mean size is within the margin. Agreement between methods doesn't show that they're right.", "quantities": [{"quantity": "the threshold at 0 K of dissociative attachment, with the electron on what is lost, in eV", "methods_and_checks": ["A threshold is the least energy that an electron has to bring for the parts at rest, with no barrier or resonance calculated, and a negative one means that the step gives out energy. Single points in PySCF, in a triple-zeta basis with diffuse functions (quadruple zeta for CCSD(T)), on ωB97X-D3(BJ) structures, with a shared spin–orbit shift and, unless the value is vertical, zero-point energy. A member may never have been made. Each ion has the lowest form that any start reached. Other isomers weren't searched for, and may lie lower. Thresholds of attachment aren't checked against measurements."], "members": [{"member": "e⁻ + HfCp(NH2)2 → HfCp(NH2) + NH2⁻ (X = Cp)", "note": "In ωB97M-V, HfCp(NH2) is a mixture of spins (⟨S²⟩ is 0.29, against 0.00 for a pure singlet), and no energy is corrected for that.", "ωB97M-V": 3.67, "PBE0-D3(BJ)": 3.85, "r²SCAN-D4": 3.91, "B2GP-PLYP-D3(BJ)": 3.82, "CCSD(T)": 3.66}, {"member": "e⁻ + HfCl(NH2)2 → HfCl(NH2) + NH2⁻ (X = Cl)", "ωB97M-V": 3.69, "PBE0-D3(BJ)": 3.94, "r²SCAN-D4": 4.04, "B2GP-PLYP-D3(BJ)": 3.79, "CCSD(T)": 3.58}, {"member": "e⁻ + Hf(NH2)3 → Hf(NH2)2 + NH2⁻ (X = NH2, amido)", "ωB97M-V": 3.58, "PBE0-D3(BJ)": 3.85, "r²SCAN-D4": 4.13, "B2GP-PLYP-D3(BJ)": 3.66, "CCSD(T)": 3.46}, {"member": "e⁻ + Hf(NH2)2(NMe2) → Hf(NH2)(NMe2) + NH2⁻ (X = NMe2, dimethylamido)", "ωB97M-V": 3.58, "PBE0-D3(BJ)": 3.82, "r²SCAN-D4": 4.08, "B2GP-PLYP-D3(BJ)": 3.63, "CCSD(T)": 3.44}], "agreement": {"margin": 0.05, "all methods": {"on_each_member's_sign": {"agree": 4, "disagree": 0}, "on_each_pair's_order": {"agree": 0, "disagree": 4, "too_close_to_tell": 2}}, "PBE0-D3(BJ) against ωB97M-V": {"on_each_member's_sign": {"agree": 4, "disagree": 0}, "on_each_pair's_order": {"agree": 2, "disagree": 0, "too_close_to_tell": 4}, "mean_difference": 0.235, "mean_absolute_difference_as_percent_of_the_mean_size": 6.5, "mean_absolute_difference_in_changes_between_members_as_percent_of_their_mean_size": 66.7}, "r²SCAN-D4 against ωB97M-V": {"on_each_member's_sign": {"agree": 4, "disagree": 0}, "on_each_pair's_order": {"agree": 0, "disagree": 3, "too_close_to_tell": 3}, "mean_difference": 0.41, "mean_absolute_difference_as_percent_of_the_mean_size": 11.3, "mean_absolute_difference_in_changes_between_members_as_percent_of_their_mean_size": 257.1}, "B2GP-PLYP-D3(BJ) against ωB97M-V": {"on_each_member's_sign": {"agree": 4, "disagree": 0}, "on_each_pair's_order": {"agree": 4, "disagree": 0, "too_close_to_tell": 2}, "mean_difference": 0.095, "mean_absolute_difference_as_percent_of_the_mean_size": 2.6, "mean_absolute_difference_in_changes_between_members_as_percent_of_their_mean_size": 76.2}, "CCSD(T) against ωB97M-V": {"on_each_member's_sign": {"agree": 4, "disagree": 0}, "on_each_pair's_order": {"agree": 4, "disagree": 0, "too_close_to_tell": 2}, "mean_difference": -0.095, "mean_absolute_difference_as_percent_of_the_mean_size": 2.6, "mean_absolute_difference_in_changes_between_members_as_percent_of_their_mean_size": 95.2}}}, {"quantity": "the threshold at 0 K of dissociative ionisation, in eV", "methods_and_checks": ["A threshold is the least energy that an electron has to bring for the parts at rest, with no barrier or resonance calculated, and a negative one means that the step gives out energy. Single points in PySCF, in a triple-zeta basis with diffuse functions (quadruple zeta for CCSD(T)), on ωB97X-D3(BJ) structures, with a shared spin–orbit shift and, unless the value is vertical, zero-point energy. A member may never have been made. Each ion has the lowest form that any start reached. Other isomers weren't searched for, and may lie lower. The check that follows covers only the members that are marked as within it. On 16 measured thresholds of dissociative ionisation (of halomethanes, three hydrides and three carbonyls), ωB97M-V is off by a mean of 0.25 eV (2.1%), which passes the limit of 3% that was set beforehand, as do its trends."], "members": [{"member": "e⁻ + HfCp(NH2)2 → HfCp(NH2)⁺ + NH2 + 2 e⁻ (X = Cp)", "ωB97M-V": 10.36, "PBE0-D3(BJ)": 10.23, "r²SCAN-D4": 10.28, "B2GP-PLYP-D3(BJ)": 10.36, "CCSD(T)": 10.4}, {"member": "e⁻ + HfCl(NH2)2 → HfCl(NH2)⁺ + NH2 + 2 e⁻ (X = Cl)", "ωB97M-V": 11.36, "PBE0-D3(BJ)": 11.23, "r²SCAN-D4": 11.26, "B2GP-PLYP-D3(BJ)": 11.3, "CCSD(T)": 11.38}, {"member": "e⁻ + Hf(NH2)3 → Hf(NH2)2⁺ + NH2 + 2 e⁻ (X = NH2, amido)", "ωB97M-V": 10.61, "PBE0-D3(BJ)": 10.49, "r²SCAN-D4": 10.54, "B2GP-PLYP-D3(BJ)": 10.56, "CCSD(T)": 10.66}, {"member": "e⁻ + Hf(NH2)2(NMe2) → Hf(NH2)(NMe2)⁺ + NH2 + 2 e⁻ (X = NMe2, dimethylamido)", "ωB97M-V": 10.37, "PBE0-D3(BJ)": 10.22, "r²SCAN-D4": 10.27, "B2GP-PLYP-D3(BJ)": 10.25, "CCSD(T)": 10.37}], "agreement": {"margin": 0.05, "all methods": {"on_each_member's_sign": {"agree": 4, "disagree": 0}, "on_each_pair's_order": {"agree": 5, "disagree": 0, "too_close_to_tell": 1}}, "PBE0-D3(BJ) against ωB97M-V": {"on_each_member's_sign": {"agree": 4, "disagree": 0}, "on_each_pair's_order": {"agree": 5, "disagree": 0, "too_close_to_tell": 1}, "mean_difference": -0.132, "mean_absolute_difference_as_percent_of_the_mean_size": 1.2, "mean_absolute_difference_in_changes_between_members_as_percent_of_their_mean_size": 2.8}, "r²SCAN-D4 against ωB97M-V": {"on_each_member's_sign": {"agree": 4, "disagree": 0}, "on_each_pair's_order": {"agree": 5, "disagree": 0, "too_close_to_tell": 1}, "mean_difference": -0.0875, "mean_absolute_difference_as_percent_of_the_mean_size": 0.8, "mean_absolute_difference_in_changes_between_members_as_percent_of_their_mean_size": 3.4}, "B2GP-PLYP-D3(BJ) against ωB97M-V": {"on_each_member's_sign": {"agree": 4, "disagree": 0}, "on_each_pair's_order": {"agree": 5, "disagree": 0, "too_close_to_tell": 1}, "mean_difference": -0.0575, "mean_absolute_difference_as_percent_of_the_mean_size": 0.5, "mean_absolute_difference_in_changes_between_members_as_percent_of_their_mean_size": 11.4}, "CCSD(T) against ωB97M-V": {"on_each_member's_sign": {"agree": 4, "disagree": 0}, "on_each_pair's_order": {"agree": 5, "disagree": 0, "too_close_to_tell": 1}, "mean_difference": 0.0275, "mean_absolute_difference_as_percent_of_the_mean_size": 0.3, "mean_absolute_difference_in_changes_between_members_as_percent_of_their_mean_size": 5.2}}}, {"quantity": "the threshold at 0 K of dissociative attachment, with the electron on what remains, in eV", "methods_and_checks": ["A threshold is the least energy that an electron has to bring for the parts at rest, with no barrier or resonance calculated, and a negative one means that the step gives out energy. Single points in PySCF, in a triple-zeta basis with diffuse functions (quadruple zeta for CCSD(T)), on ωB97X-D3(BJ) structures, with a shared spin–orbit shift and, unless the value is vertical, zero-point energy. A member may never have been made. Each ion has the lowest form that any start reached. Other isomers weren't searched for, and may lie lower. Thresholds of attachment aren't checked against measurements."], "members": [{"member": "e⁻ + HfCp(NH2)2 → HfCp(NH2)⁻ + NH2 (X = Cp)", "note": "In the reference determinant of B2GP-PLYP-D3(BJ), HfCp(NH2)⁻ is a mixture of spins (⟨S²⟩ is 1.03, against 0.75 for a pure doublet), which makes B2GP-PLYP-D3(BJ) less sure.", "ωB97M-V": 4.13, "PBE0-D3(BJ)": 4.09, "r²SCAN-D4": 4.1, "B2GP-PLYP-D3(BJ)": 4.19, "CCSD(T)": 3.96}, {"member": "e⁻ + HfCl(NH2)2 → HfCl(NH2)⁻ + NH2 (X = Cl)", "ωB97M-V": 3.72, "PBE0-D3(BJ)": 3.78, "r²SCAN-D4": 3.87, "B2GP-PLYP-D3(BJ)": 3.74, "CCSD(T)": 3.63}, {"member": "e⁻ + Hf(NH2)3 → Hf(NH2)2⁻ + NH2 (X = NH2, amido)", "ωB97M-V": 4.21, "PBE0-D3(BJ)": 4.18, "r²SCAN-D4": 4.24, "B2GP-PLYP-D3(BJ)": 4.22, "CCSD(T)": 4.07}, {"member": "e⁻ + Hf(NH2)2(NMe2) → Hf(NH2)(NMe2)⁻ + NH2 (X = NMe2, dimethylamido)", "ωB97M-V": 4.24, "PBE0-D3(BJ)": 4.18, "r²SCAN-D4": 4.23, "B2GP-PLYP-D3(BJ)": 4.25, "CCSD(T)": 4.11}], "agreement": {"margin": 0.05, "all methods": {"on_each_member's_sign": {"agree": 4, "disagree": 0}, "on_each_pair's_order": {"agree": 4, "disagree": 0, "too_close_to_tell": 2}}, "PBE0-D3(BJ) against ωB97M-V": {"on_each_member's_sign": {"agree": 4, "disagree": 0}, "on_each_pair's_order": {"agree": 5, "disagree": 0, "too_close_to_tell": 1}, "mean_difference": -0.0175, "mean_absolute_difference_as_percent_of_the_mean_size": 1.2, "mean_absolute_difference_in_changes_between_members_as_percent_of_their_mean_size": 22.6}, "r²SCAN-D4 against ωB97M-V": {"on_each_member's_sign": {"agree": 4, "disagree": 0}, "on_each_pair's_order": {"agree": 5, "disagree": 0, "too_close_to_tell": 1}, "mean_difference": 0.035, "mean_absolute_difference_as_percent_of_the_mean_size": 1.3, "mean_absolute_difference_in_changes_between_members_as_percent_of_their_mean_size": 35.4}, "B2GP-PLYP-D3(BJ) against ωB97M-V": {"on_each_member's_sign": {"agree": 4, "disagree": 0}, "on_each_pair's_order": {"agree": 4, "disagree": 0, "too_close_to_tell": 2}, "mean_difference": 0.025, "mean_absolute_difference_as_percent_of_the_mean_size": 0.6, "mean_absolute_difference_in_changes_between_members_as_percent_of_their_mean_size": 9.8}, "CCSD(T) against ωB97M-V": {"on_each_member's_sign": {"agree": 4, "disagree": 0}, "on_each_pair's_order": {"agree": 5, "disagree": 0, "too_close_to_tell": 1}, "mean_difference": -0.132, "mean_absolute_difference_as_percent_of_the_mean_size": 3.3, "mean_absolute_difference_in_changes_between_members_as_percent_of_their_mean_size": 15.2}}}]}